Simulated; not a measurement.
{"formula": "BiPt3O8", "space_group": "P6_3mc", "property": "phonon spectrum", "method": {"name": "harmonic phonons by finite displacements in r²SCAN", "program": "The DFT code for the forces and phonopy 4.13 for the interpolation, with our own scripts for the force constants and sums", "known_error": "In our tests on crystals that r²SCAN makes metals without moments, the entropy at 298 K was typically 2% from the measured one and at worst 13% too low (13 crystals), the highest optical frequency at Γ, without any longitudinal shift, typically 4% and at worst 14% (14), and the zone's boundary wasn't tested."}, "notes": ["The force constants are from frozen waves at 4 distinct wavevectors, on a superlattice that is at least 12 Å across.", "The electrons are smeared by 0.15 eV, which weakens any anomaly that comes from the Fermi surface.", "The sums over the modes are given whether or not the crystal survives to each temperature, and leave out anharmonicity, thermal expansion and the electrons' part.", "The k-points can move a metal's low modes far: in our tests a denser mesh raised one by half in one metal, and made a large imaginary one real in another.", "An instability that the Fermi surface causes between the calculated wavevectors could be missed, as could a weak one to a uniform strain.", "The Debye temperature is that of a Debye spectrum with the same mean frequency, and can lie far from the usual one, which rests on the sound waves.", "Wavevectors q are in the reciprocal axes of the conventional cell.", "The vibrations are calculated without spin–orbit coupling, which can shift them with such heavy atoms."], "caution": "Some of these results are doubtful; see the notes after them.", "values": {"has_imaginary_modes": false, "highest_frequency_cm-1": 613, "optical_frequencies_at_gamma_cm-1": [29, 51, 51, 96, 96, 121, 121, 130, 134, 135, 136, 156, 156, 156, 156, 216, 216, 232, 232, 264, 264, 276, 276, 280, 286, 348, 367, 385, 385, 393, 393, 394, 440, 445, 458, 500, 500, 503, 505, 505, 513, 515, 515, 516, 516, 540, 542, 542, 544, 544, 552, 552, 560, 560, 563, 563, 567, 570, 570, 571, 573, 582, 582, 583, 588, 595, 595, 596, 605], "frequencies_at_zone_boundary_cm-1": {"A": [32, 32, 32, 32, 42, 42, 111, 111, 111, 111, 128, 128, 135, 135, 155, 155, 155, 155, 226, 226, 226, 226, 269, 269, 269, 269, 284, 284, 356, 356, 389, 389, 389, 389, 427, 427, 456, 456, 506, 506, 506, 506, 508, 508, 511, 511, 511, 511, 543, 543, 543, 543, 554, 554, 554, 554, 562, 562, 569, 569, 569, 569, 569, 569, 590, 590, 590, 590, 592, 592, 600, 600], "M": [52, 52, 60, 73, 80, 83, 97, 103, 111, 121, 122, 127, 140, 145, 152, 161, 161, 163, 191, 191, 193, 195, 241, 256, 274, 276, 299, 308, 353, 354, 356, 361, 386, 388, 409, 422, 482, 484, 490, 490, 498, 501, 509, 511, 519, 521, 523, 526, 532, 533, 542, 545, 547, 549, 549, 555, 557, 569, 571, 571, 573, 574, 581, 582, 586, 588, 602, 602, 603, 606, 612, 612], "L": [55, 55, 67, 67, 85, 85, 96, 96, 117, 117, 124, 124, 142, 142, 157, 157, 162, 162, 191, 191, 194, 194, 250, 250, 276, 276, 303, 303, 357, 357, 358, 358, 390, 390, 416, 416, 487, 487, 492, 492, 497, 497, 509, 509, 522, 522, 526, 526, 530, 530, 545, 545, 549, 549, 552, 552, 561, 561, 572, 572, 574, 574, 584, 584, 586, 586, 602, 602, 606, 606, 612, 612]}, "dispersion_cm-1": {"(ζ, 0, 0)": {"ζ = 0": [0, 0, 0, 29, 51, 51, 96, 96, 121, 121, 130, 134, 135, 136, 156, 156, 156, 156, 216, 216, 232, 232, 264, 264, 276, 276, 280, 286, 348, 367, 385, 385, 393, 393, 394, 440, 445, 458, 500, 500, 503, 505, 505, 513, 515, 515, 516, 516, 540, 542, 542, 544, 544, 552, 552, 560, 560, 563, 563, 567, 570, 570, 571, 573, 582, 582, 583, 588, 595, 595, 596, 605], "ζ = 1/4": [24, 31, 37, 65, 75, 85, 94, 101, 115, 123, 126, 130, 137, 139, 142, 146, 149, 150, 216, 218, 220, 224, 252, 262, 269, 277, 283, 292, 351, 362, 370, 382, 386, 387, 404, 433, 458, 467, 486, 494, 494, 503, 503, 507, 521, 523, 531, 531, 537, 538, 542, 550, 550, 551, 554, 555, 561, 566, 568, 571, 573, 575, 579, 580, 581, 583, 592, 594, 594, 599, 602, 609], "ζ = 1/2": [52, 52, 60, 73, 80, 83, 97, 103, 111, 121, 122, 127, 140, 145, 152, 161, 161, 163, 191, 191, 193, 195, 241, 256, 274, 276, 299, 308, 353, 354, 356, 361, 386, 388, 409, 422, 482, 484, 490, 490, 498, 501, 509, 511, 519, 521, 523, 526, 532, 533, 542, 545, 547, 549, 549, 555, 557, 569, 571, 571, 573, 574, 581, 582, 586, 588, 602, 602, 603, 606, 612, 612]}, "(ζ, ζ, 0)": {"ζ = 0": [0, 0, 0, 29, 51, 51, 96, 96, 121, 121, 130, 134, 135, 136, 156, 156, 156, 156, 216, 216, 232, 232, 264, 264, 276, 276, 280, 286, 348, 367, 385, 385, 393, 393, 394, 440, 445, 458, 500, 500, 503, 505, 505, 513, 515, 515, 516, 516, 540, 542, 542, 544, 544, 552, 552, 560, 560, 563, 563, 567, 570, 570, 571, 573, 582, 582, 583, 588, 595, 595, 596, 605], "ζ = 1/3*": [51, 51, 66, 84, 84, 91, 104, 114, 121, 121, 127, 132, 132, 137, 146, 146, 151, 151, 172, 172, 232, 233, 241, 241, 265, 265, 307, 307, 333, 353, 372, 372, 375, 385, 413, 413, 478, 478, 499, 499, 504, 507, 517, 519, 519, 521, 527, 529, 529, 534, 539, 539, 543, 543, 556, 557, 560, 560, 566, 566, 573, 573, 573, 575, 590, 590, 602, 602, 609, 612, 612, 613], "ζ = 1/2": [52, 52, 60, 73, 80, 83, 97, 103, 111, 121, 122, 127, 140, 145, 152, 161, 161, 163, 191, 191, 193, 195, 241, 256, 274, 276, 299, 308, 353, 354, 356, 361, 386, 388, 409, 422, 482, 484, 490, 490, 498, 501, 509, 511, 519, 521, 523, 526, 532, 533, 542, 545, 547, 549, 549, 555, 557, 569, 571, 571, 573, 574, 581, 582, 586, 588, 602, 602, 603, 606, 612, 612]}, "(0, 0, ζ)": {"ζ = 0": [0, 0, 0, 29, 51, 51, 96, 96, 121, 121, 130, 134, 135, 136, 156, 156, 156, 156, 216, 216, 232, 232, 264, 264, 276, 276, 280, 286, 348, 367, 385, 385, 393, 393, 394, 440, 445, 458, 500, 500, 503, 505, 505, 513, 515, 515, 516, 516, 540, 542, 542, 544, 544, 552, 552, 560, 560, 563, 563, 567, 570, 570, 571, 573, 582, 582, 583, 588, 595, 595, 596, 605], "ζ = 1/4*": [16, 16, 26, 38, 45, 45, 102, 102, 118, 118, 129, 132, 134, 136, 155, 155, 156, 156, 219, 219, 230, 230, 265, 265, 274, 274, 282, 285, 351, 362, 386, 386, 392, 392, 408, 437, 449, 458, 502, 502, 505, 507, 507, 512, 512, 512, 515, 515, 542, 542, 543, 543, 548, 552, 552, 557, 557, 567, 567, 568, 570, 570, 570, 571, 585, 585, 587, 590, 594, 594, 596, 605], "ζ = 1/2": [32, 32, 32, 32, 42, 42, 111, 111, 111, 111, 128, 128, 135, 135, 155, 155, 155, 155, 226, 226, 226, 226, 269, 269, 269, 269, 284, 284, 356, 356, 389, 389, 389, 389, 427, 427, 456, 456, 506, 506, 506, 506, 508, 508, 511, 511, 511, 511, 543, 543, 543, 543, 554, 554, 554, 554, 562, 562, 569, 569, 569, 569, 569, 569, 590, 590, 590, 590, 592, 592, 600, 600]}}, "density_of_states": {"bin_width_cm-1": 40, "percent_of_modes": [2, 4, 7, 10, 3, 4, 6, 3, 3, 6, 3, 2, 10, 16, 16, 6]}, "mean_frequency_cm-1": 378, "mean_frequency_by_element_cm-1": {"Bi": 115, "Pt": 200, "O": 478}, "debye_temperature_of_the_mean_frequency_K": 725, "widest_gap_cm-1": 25, "branch_groups": [{"branches": 22, "range_cm-1": [0, 233], "kinetic_energy_percent": {"Pt": 60, "Bi": 26, "O": 14}}, {"branches": 6, "range_cm-1": [241, 308], "kinetic_energy_percent": {"O": 59, "Pt": 39}}, {"branches": 44, "range_cm-1": [333, 613], "kinetic_energy_percent": {"O": 94}}], "zero_point_energy_meV_per_atom": 70.3, "vibrational_free_energy_meV_per_atom": {"50 K": 70, "100 K": 68, "200 K": 59, "298 K": 43, "600 K": -42, "1000 K": -209}, "vibrational_entropy_J_per_K_mol_atoms": {"50 K": 2.0, "100 K": 5.4, "200 K": 12.5, "298 K": 19.1, "600 K": 33.8, "1000 K": 45.9}, "isochoric_heat_capacity_J_per_K_mol_atoms": {"50 K": 3.3, "100 K": 7.1, "200 K": 14.0, "298 K": 18.4, "600 K": 23.0, "1000 K": 24.2}, "isochoric_specific_heat_at_298_K_J_per_g_K": 0.24, "mean_on_site_force_constant_N_per_m": {"Bi": 202, "Pt": 680, "O": 231}, "rms_displacement_along_one_axis_at_298_K_Å": null, "rms_displacement_along_one_axis_at_0_K_Å": null, "rms_displacement_by_axis_at_298_K_Å": null}, "structure": {"cell": {"a": 6.219, "c": 9.694}, "sites": [["Bi", "2b", "1/3", "2/3", 0], ["Pt", "6c", 0.1674, 0.8326, 0.2912], ["O", "2a", 0, 0, 0.1935], ["O", "2b", "1/3", "2/3", 0.3906], ["O", "6c", 0.1463, 0.8537, 0.9027], ["O", "6c", 0.4818, 0.5182, 0.1821]], "relaxed_in": "r²SCAN", "starting_structure": "a calculated one from the Alexandria database"}, "ground_state": {"method": "r²SCAN", "program": "dft", "energy_above_hull_meV_per_atom": 83, "magnetic_order": "none"}, "notes_on_the_results": {"notes": ["No mode is imaginary at the wavevectors that were calculated. Between them the interpolation dips to 14i cm⁻¹ in a few modes, which is probably its own error. Calculated directly at q = (1/4, 0, 0), where it gave 13i, the lowest mode is 24 cm⁻¹.", "The zone's boundary is listed only where a wave doubles the cell. The softest mode there has 63% of its kinetic energy on Pt, 24% on Bi and 14% on O, and moves the atoms mostly perpendicular to c.", "The displacements are unsettled and may be far off, and the sums at 50 to 200 K are less sure than the rest, since they rest on the longest waves, which the interpolation makes too soft.", "It's calculated as a metal, without LO–TO splitting, so if the real crystal has a gap, the top of each band of modes may be too low.", "The dispersion's lines are in the reciprocal axes of the conventional cell, and run from Γ up to the wave that doubles the primitive cell. A point with * is interpolated, which is least sure for the lowest branches, and can make a real mode imaginary. Here the interpolation may well make the lowest modes too soft.", "The remaining notes are on the crystal's structure and ground state.", "The ground state's bands, in r²SCAN, touch or overlap only slightly, and that functional can close a real gap."]}, "run_times": {"this_property": ["r²SCAN single point, 2 runs (24 atoms): 52 s (144 k-points) and 76 s (120 k-points) on 4 vCPUs (Intel Xeon).", "r²SCAN single point, 90 runs: from 25 s (24 atoms, 144 k-points) to 2.7 min (96 atoms, 30 k-points) on 16 vCPUs, summing to 2.1 h.", "phonopy, phonon spectrum and thermal properties from given force constants (24 atoms): 2 s on 4 vCPUs (AMD EPYC).", "phonopy, phonon density of states from given force constants (24 atoms): 2 s on 4 vCPUs (AMD EPYC).", "phonopy, phonon dispersion from given force constants (24 atoms): 2 s on 4 vCPUs (AMD EPYC).", "Together these used 34 vCPU-hours."]}}